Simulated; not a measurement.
{"formula": "ScCoAl4", "space_group": "Pmma", "property": "Bader charges", "method": {"name": "r²SCAN, with Bader's analysis of the density", "program": "our DFT code", "known_error": "In our tests on over 100 crystals, our DFT code's and VASP's mean charges of an element differed by 0.01 e in the median, and by about 0.3 e at most, in perchlorates, where our DFT code's match a calculation with all the electrons."}, "notes": ["Sites are numbered by element in the order of the structure's list, and are given only where an element's atoms differ by 0.05 e or more.", "A Bader charge is not an oxidation state: in a salt it's usually smaller, and in an alloy it also counts how the atoms share the space.", "Our own script averages the atoms' charges, and gives any maximum of the density on a bond between two like atoms of a non-metal or metalloid to those atoms.", "Electrons between the atoms, as in an electride, count as an atom's unless the density has a maximum there.", "The remaining notes are on the crystal's structure and ground state.", "r²SCAN puts the magnetic metals Cr, Fe and Co too low in energy beside many of their compounds, so one that has been made can seem unstable, most of all where that element is among its competing phases."], "values": {"mean_charges_e": {"Sc": 1.46, "Co": -4.7, "Al": 0.81}, "charges_of_unlike_sites_e": {"Al1": 1.41, "Al2": 0.51, "Al3": 0.65}, "mean_basin_volumes_Å3": {"Sc": 12.3, "Co": 31.5, "Al": 12.8}}, "structure": {"cell": {"a": 7.532, "b": 3.892, "c": 6.49}, "sites": [["Sc", "2e", 0.25, 0, 0.3898], ["Co", "2e", 0.25, 0, 0.8016], ["Al", "2a", 0, 0, 0], ["Al", "2f", 0.25, 0.5, 0.0498], ["Al", "4j", 0.0671, 0.5, 0.6902]], "relaxed_in": "r²SCAN", "starting_structure": "a calculated one from the Alexandria database"}, "ground_state": {"method": "r²SCAN", "program": "our DFT code", "energy_above_hull_meV_per_atom": 66, "magnetic_order": "none"}, "run_times": {"this_property": ["Our DFT code, r²SCAN single point with Bader charges (12 atoms, 480 k-points): 18 s on 16 vCPUs (AMD EPYC)."]}}